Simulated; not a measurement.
{"formula": "Sc6SbO12", "space_group": "R-3", "property": "plasma frequency and Fermi velocity", "method": {"name": "r²SCAN", "program": "The DFT code and BoltzTraP2 26.3.1", "known_error": "In our tests on 28 metals, its plasma frequencies missed the measured ones by 13% in the median and were mostly too high, most of all in the magnets Fe and FeSn, at 1.7 and 2.6 times the measured."}, "notes": ["BoltzTraP2 interpolated the bands from 426 irreducible k-points. The sums over the Fermi surface are at 300 K, without spin–orbit coupling. The plasma frequency is Drude's, unscreened. All electrons are taken to have one mean free path λ, which isn't calculated. Correlations that make electrons heavier are left out.", "These are the figures of the magnetic order that is given, and can change much with that order.", "The remaining notes are on the crystal's structure and ground state.", "Without a U, r²SCAN can turn an insulating oxide or halide with moments into a metal.", "r²SCAN can give a metal moments that are too large, or that the real one lacks, and can choose the wrong order."], "caution": "The crystal's structure or ground state is in some doubt; see the notes after the results.", "values": {"plasma_frequency_eV": 0.87, "rms_fermi_velocity_1e5_m_per_s": 0.88, "resistivity_times_mean_free_path_1e-16_ohm_m2": 62.5, "lowest_plasma_frequency_eV": 0.61, "highest_plasma_frequency_eV": 0.98, "resistivity_times_mean_free_path_along_best_axis_1e-16_ohm_m2": 49.9, "resistivity_times_mean_free_path_along_worst_axis_1e-16_ohm_m2": 126, "spin_polarisation_of_current_percent": -100}, "structure": {"cell": {"a": 9.279, "c": 8.709}, "sites": [["Sc", "18f", 0.0391, 0.2532, 0.6453], ["Sb", "3a", 0, 0, 0], ["O", "18f", 0.03, 0.1958, 0.8831], ["O", "18f", 0.0283, 0.2156, 0.3951]], "relaxed_in": "r²SCAN", "starting_structure": "a calculated one from the Alexandria database"}, "ground_state": {"method": "r²SCAN", "program": "dft", "energy_above_hull_meV_per_atom": 52, "magnetic_order": "ferromagnetic", "kind_of_order_is_decided_in_this_method": false}, "notes_on_the_results": {"notes": ["The plasma frequency is 0.98 eV in the ab plane and 0.61 along c, with a root mean square of 0.87.", "The resistivity times λ is 49.9 × 10⁻¹⁶ Ω m² in the ab plane and 126 along c, with a harmonic mean of 62.5.", "The mean plasma frequency is 0.04 eV for the majority spin and 0.87 eV for the minority spin, which add in squares. In these sums the two spins have 0.00 and 0.43 states per eV and atom. With one relaxation time, the current's spin polarisation is 100%, in favour of the minority spin.", "The remaining notes are on the crystal's structure and ground state.", "The magnetic order is undecided, since no order with opposed spins was tried.", "The ground state's Fermi level lies about 0.2 eV below a gap of about 4.3 eV, with 1 hole between them for every 19 atoms."]}, "run_times": {"this_property": ["r²SCAN single point with band energies, 5 runs (19 atoms, 8×8×8 k-mesh, spin-polarised): from 19 s (bands at 59 k-points) to 2.6 min (bands at 320 k-points) on 16 vCPUs, summing to 5.6 min.", "BoltzTraP2, band interpolation and Boltzmann transport, 3 runs (19 atoms, 12 bands): from 4 s (59 irreducible k-points) to 5 s (426 irreducible k-points) on 4 vCPUs (Intel Xeon), summing to 13 s.", "Together these used 90 vCPU-minutes."]}}